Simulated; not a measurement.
{"formula": "CsIn2PuBr6", "space_group": "P1", "property": "magnetic ground state among collinear orders", "method": {"name": "r²SCAN+U (U = 1 eV on Pu)", "program": "dft", "known_error": "Our tests don't give its error for the magnetic order of a compound of Np or Pu, and it can choose the wrong order, or give one to a crystal that really has none."}, "notes": ["The moments are spins alone, and a site's is that within a sphere whose radius is about 0.4 of its atom's shortest bond.", "The values with spin–orbit coupling rest on a further run, with no atom moved and the spins started along c. All the others leave it out. A small change in an actinide's spin doesn't show that the coupling matters little.", "The moments on plutonium are the spins alone, without the orbital moment, which opposes the spin and is usually as large or larger. The real moments on plutonium, and their order, may be quite different, or they may vanish. With five 5f electrons plutonium's real moment is about 1 μB at most, and with six it is zero, so a larger spin here doesn't mean a larger real moment."], "caution": "Some of these results are doubtful; see the notes after them.", "values": {"magnetic_order": "ferromagnetic", "kind_of_order_is_decided_in_this_method": false, "net_moment_μB_per_formula_unit": 5.0, "magnetisation_T": 0.14, "site_moments_μB": {"Pu": 4.81}, "with_spin_orbit": {"sizes_of_spin_moments_μB": {"Pu": 4.65}, "net_spin_moment_μB_per_formula_unit": 4.86}, "without_it_on_the_same_k_points": {"sizes_of_spin_moments_μB": {"Pu": 4.81}, "net_spin_moment_μB_per_formula_unit": 5.0}, "list_of_orders": [{"order": "spins opposed in none of the Pu–Pu pairs at 7.45 Å, all at 8.21 Å and all at 8.60 Å", "energy_meV_per_magnetic_atom": -0.7}, {"order": "spins opposed in all of the Pu–Pu pairs at 7.45 Å, none at 8.21 Å and all at 8.60 Å", "energy_meV_per_magnetic_atom": -0.7}, {"order": "spins opposed in none of the Pu–Pu pairs at 7.45 Å, none at 8.21 Å and all at 8.60 Å", "energy_meV_per_magnetic_atom": -0.3}, {"order": "spins opposed in all of the Pu–Pu pairs at 7.45 Å, all at 8.21 Å and all at 8.60 Å", "energy_meV_per_magnetic_atom": -0.2}, {"order": "parallel spins", "energy_meV_per_magnetic_atom": 0}]}, "structure": {"cell": {"a": 7.454, "b": 8.206, "c": 8.596, "alpha": 94.05, "beta": 112.89, "gamma": 116.05}, "sites": [["Cs", "1a", 0, 0, 0], ["In", "1a", 0.3982, 0.6205, 0.1998], ["In", "1a", 0.4014, 0.1733, 0.7029], ["Pu", "1a", 0.0096, 0.5642, 0.5151], ["Br", "1a", 0.1865, 0.3568, 0.4005], ["Br", "1a", 0.2473, 0.8607, 0.3777], ["Br", "1a", 0.4012, 0.828, 0.848], ["Br", "1a", 0.6074, 0.352, 0.1848], ["Br", "1a", 0.8231, 0.7982, 0.5521], ["Br", "1a", 0.8807, 0.3282, 0.7314]], "relaxed_in": "r²SCAN+U (U = 1 eV on Pu)", "starting_structure": "a calculated one from the Alexandria database"}, "ground_state": {"method": "r²SCAN+U", "program": "dft", "energy_above_hull_meV_per_atom": 44}, "notes_on_the_results": {"notes": ["By their coarse meshes of k-points, the list's energies can be several meV off.", "The crystal's relaxation moved far from the starting structure.", "The crystal's relaxation began in space group R3 with 10 atoms in the primitive cell, and didn't keep that symmetry.", "The magnetic order is undecided, since the lowest states are too close to rank with confidence. One of them has opposed spins and no net moment, and the values are for another. The spins lie 7.5 Å or more apart and hardly couple, so they would be paramagnetic at all but the lowest temperatures.", "This is the lowest state found from 12 collinear starts. The list's distances and energies, per Pu, are from rougher runs with fewer k-points, on the structure relaxed from parallel spins. With the full k-points, and relaxed only where that promised a gain, the best other state lies within 0.1 meV per Pu of it. In the rougher runs, an opposed order at −0.2 meV per Pu has a gap in r²SCAN+U that is 0.05 eV wider than parallel spins'. The list leaves out further states, from −0.2 up.", "The electrons with a U may settle in several states, and this is the lowest that a search found in this cell. The orbitals with a U have less symmetry than the starting structure, and the atoms were free to follow. An order of f orbitals can distort a crystal far more here than it really does."]}}